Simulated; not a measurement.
{"formula": "Mg3Cu4Ga4", "space_group": "Immm", "property": "plasma frequency and Fermi velocity", "method": {"name": "r²SCAN", "program": "The DFT code and BoltzTraP2 26.3.1", "known_error": "In our tests on 28 metals, its plasma frequencies missed the measured ones by 13% in the median and were mostly too high, most of all in the magnets Fe and FeSn, at 1.7 and 2.6 times the measured."}, "notes": ["BoltzTraP2 interpolated the bands from 1513 irreducible k-points. The sums over the Fermi surface are at 300 K, without spin–orbit coupling. The plasma frequency is Drude's, unscreened. All electrons are taken to have one mean free path λ, which isn't calculated. Correlations that make electrons heavier are left out."], "values": {"plasma_frequency_eV": 6.01, "rms_fermi_velocity_1e5_m_per_s": 8.71, "resistivity_times_mean_free_path_1e-16_ohm_m2": 12.7, "lowest_plasma_frequency_eV": 5.02, "highest_plasma_frequency_eV": 6.71, "resistivity_times_mean_free_path_along_best_axis_1e-16_ohm_m2": 11.1, "resistivity_times_mean_free_path_along_worst_axis_1e-16_ohm_m2": 16.8}, "structure": {"cell": {"a": 3.94, "b": 7.064, "c": 12.665}, "sites": [["Mg", "2a", 0, 0, 0], ["Mg", "4j", 0.5, 0, 0.3819], ["Cu", "4h", 0, 0.1753, 0.5], ["Cu", "4i", 0, 0, 0.2257], ["Ga", "8l", 0, 0.3096, 0.3274]], "relaxed_in": "r²SCAN", "starting_structure": "a calculated one from the Alexandria database"}, "ground_state": {"method": "r²SCAN", "program": "dft", "energy_above_hull_meV_per_atom": 97, "magnetic_order": "none"}, "notes_on_the_results": {"notes": ["The plasma frequency is 6.71 eV along a, 6.19 along b and 5.02 along c, with a root mean square of 6.01. On their own k-mesh, these sums have 0.29 states per eV and atom at the Fermi level.", "The resistivity times λ is 11.1 × 10⁻¹⁶ Ω m² along a, 11.5 along b and 16.8 along c, with a harmonic mean of 12.7."]}, "run_times": {"this_property": ["r²SCAN single point with band energies, 8 runs (11 atoms, 240 k-points): from 5 s (bands at 93 k-points) to 23 s (bands at 320 k-points) on 16 vCPUs, summing to 2.1 min.", "BoltzTraP2, band interpolation and Boltzmann transport, 4 runs (11 atoms): from 11 s (7 bands, 93 irreducible k-points) to 27 s (8 bands, 1,513 irreducible k-points) on 4 vCPUs (AMD EPYC), summing to 70 s.", "Together these used 39 vCPU-minutes."]}}